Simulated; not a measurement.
{"formula": "ZrAl3", "space_group": "I4/mmm", "property": "relaxed structure and ground state", "method": {"name": "HSEsol", "program": "dft", "in_general": "The crystal is relaxed with density functional theory in a plane-wave PAW code, using HSEsol, a hybrid of PBEsol with a quarter of exact exchange at short range, with spin. DFT starts from a learned potential's guess (PET-MAD or PET-OMat) where that lies near the starting structure, and from the starting structure too where the guess goes far. A few collinear magnetic orders are tried wherever a moment survives, and the relaxation keeps the starting symmetry unless such an order lowers it. All this is at 0 K, for perfectly ordered crystals, without zero-point energy, spin–orbit coupling, a Hubbard U or long-range dispersion forces. Here r²SCAN relaxes each crystal first and searches its magnetic orders. HSEsol then relaxes it again on a coarser k-mesh, and its energy is corrected to the usual mesh by the change that r²SCAN shows between the two. In HSE06, where we tested it, that leaves an error of about 2 meV per atom in an insulator, and up to 20 in a metal. Where both functionals give a crystal no moments and a gap of over 0.15 eV, and r²SCAN shows that the coarser mesh displaces its structure, that is corrected in the same way.", "caveats": ["HSEsol keeps HSE06's screening length, which HSE06's authors chose partly by its agreement with 13 solids' measured band gaps."]}, "notes": ["HSEsol began from r²SCAN's result, and ran on a coarser k-mesh. Its energy is corrected to the usual mesh by the change that r²SCAN shows between the two, which in a metal leaves it uncertain by 5 to 20 meV per atom."], "values": {"volume_Å3_per_atom": 16.95, "density_g_per_cm3": 4.22, "formation_energy_eV_per_atom": -0.568, "band_gap_eV": 0.0, "magnetic_order": "none"}, "structure": {"cell": {"a": 3.98, "c": 17.122}, "sites": [["Zr", "4e", 0, 0, 0.1182], ["Al", "4c", 0, 0.5, 0], ["Al", "4d", 0, 0.5, 0.25], ["Al", "4e", 0, 0, 0.3746]], "relaxed_in": "HSEsol", "starting_structure": "a measured one from the Crystallography Open Database", "before_relaxation": {"space_group": "I4/mmm", "cell": {"a": 3.999, "c": 17.283}, "sites": [["Zr", "4e", 0, 0, 0.1189], ["Al", "4c", 0, 0.5, 0], ["Al", "4d", 0, 0.5, 0.25], ["Al", "4e", 0, 0, 0.375]]}}, "measured": ["Measured at an unlisted temperature: a = 3.999 Å and c = 17.283 Å (Ma et al., Acta Crystallographica B, 1992; COD 2100751). The relaxed volume is 1.9% smaller. In the measured cell, the relaxed fractional coordinates put every atom within 0.02 Å of its measured place."], "notes_on_the_results": {"notes": ["Relaxed ZrAl₃: space group I4/mmm, 8 atoms in the primitive cell, 16.95 Å³ per atom, 4.22 g/cm³", "Neighbours: Zr has 12 Al (4 at 2.82, 4 at 2.84 and 4 at 3.01 Å) [cuboctahedron]. Al1 has 8 Al (4 at 2.81 and 4 at 2.93 Å) and 4 Zr at 2.84 Å [cuboctahedron]. Al2 has 8 Al (4 at 2.81 and 4 at 2.92 Å) and 4 Zr at 3.01 Å [cuboctahedron]. Al3 has 4 Zr at 2.82 Å and 8 Al (4 at 2.92 and 4 at 2.93 Å) [cuboctahedron]. The shortest Zr–Zr distance is 3.98 Å.", "Formation energy: −0.568 eV per atom, from ω-Zr (space group P6/mmm; HSEsol puts this form 12 meV per atom lower than hcp Zr) and fcc Al (space group Fm-3m).", "Magnetism: no moments.", "r²SCAN had relaxed the crystal to 17.23 Å³ per atom.", "Band gap (HSEsol): none, so it is a metal."]}, "run_times": {"this_calculation": ["r²SCAN single point, 6 runs (8 atoms): from 3 s (64 k-points, spin-polarised) to 9 s (675 k-points) on 4 vCPUs, summing to 30 s.", "r²SCAN relaxation (8 atoms, 243 k-points, 5 steps): 6 s on 4 vCPUs (Intel Xeon 6975P-C).", "HSEsol relaxation (8 atoms, 72 k-points, 6 steps): 73 s on 16 vCPUs (Intel Xeon).", "Together these used 22 vCPU-minutes."]}}